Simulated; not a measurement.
{"formula": "TiPd7", "space_group": "I4/mmm", "property": "relaxed structure and formation energy", "method": {"name": "r²SCAN", "program": "dft", "known_error": "On alloys and other crystals with few anions or none in our tests, it missed measured formation enthalpies by 0.05 eV per atom and volumes by 1.5% on average. Its competing phases and elements may have used any of our builds. Put on one zero, their energies agreed within 0.13 meV per atom in nine of ten, but about one magnetic run in fifty ended in another state."}, "notes": ["A learned potential took the relaxation's first steps, and DFT finished it. No distortion of lower symmetry was looked for, except any that an order of spins or orbitals brings, so the crystal may be unstable against one.", "The hull is built from a list of measured and predicted phases of these elements, in the same method. Most of those were relaxed by a learned potential and then loosely by DFT, which in a few left the potential's cell as it was.", "In our tests the cohesive energies of 22 transition metals missed by 0.4 eV per atom on average, and a compound carries its elements' errors in proportion.", "The states at the Fermi level are averaged over about 0.1 eV.", "A label such as Pd1 counts that element's sites, in the structure's order.", "The formation energy is relative to ω-Ti (lower in r²SCAN than its usual form) and fcc Pd (ferromagnetic in r²SCAN, unlike the real metal; the moments lower that metal by about 10 meV per Pd atom).", "Our list of phases has no other structure of this formula, so none was compared."], "values": {"formation_energy_eV_per_atom": -0.381, "energy_above_hull_meV_per_atom": 9, "cohesive_energy_eV_per_atom": 4.55, "band_gap_eV": 0.0, "states_at_fermi_level_per_eV_per_atom": 0.81, "unenhanced_sommerfeld_coefficient_mJ_per_K2_per_mol_of_atoms": 1.9, "density_g_per_cm3": 11.08, "volume_Å3_per_atom": 14.86, "magnetic_order": "none", "dimensions_of_bonding": 3, "is_polar": false, "nearest_neighbours_Å": {"Pd–Pd": 2.71, "Ti–Pd": 2.71}, "neighbours": {"Ti": "12 Pd (8 at 2.71 and 4 at 2.76 Å) [cuboctahedron]", "Pd1": "8 Pd at 2.71 Å and 4 Ti at 2.76 Å [cuboctahedron]", "Pd2": "12 Pd (4 at 2.76, 4 at 2.80 and 4 at 2.82 Å) [cuboctahedron]", "Pd3": "2 Ti at 2.71 Å and 10 Pd at 2.71 to 2.82 Å [cuboctahedron]"}, "shortest_distances_of_other_pairs_Å": {"Ti–Ti": 3.9}, "lowest_mixture_of_other_formulas": [{"formula": "TiPd8", "space_group": "I4/mmm", "share_of_atoms": 0.75, "formation_energy_eV_per_atom": -0.357, "structure_is_by_analogy": true}, {"formula": "TiPd5", "space_group": "Cmmm", "share_of_atoms": 0.25, "formation_energy_eV_per_atom": -0.491, "structure_is_by_analogy": true}], "energy_above_that_mixture_meV_per_atom": 9}, "structure": {"cell": {"a": 3.903, "c": 15.604}, "sites": [["Ti", "2a", 0, 0, 0], ["Pd", "2b", 0, 0, 0.5], ["Pd", "4e", 0, 0, 0.2511], ["Pd", "8g", 0, 0.5, 0.1207]], "relaxed_in": "r²SCAN", "before_relaxation": {"source": "a calculated one from the Alexandria database", "space_group": "I4/mmm", "cell": {"a": 3.939, "c": 15.763}, "sites": [["Ti", "2a", 0, 0, 0], ["Pd", "2b", 0, 0, 0.5], ["Pd", "4e", 0, 0, 0.2513], ["Pd", "8g", 0, 0.5, 0.1206]]}}, "notes_on_the_results": {"notes": ["The relaxed crystal is itself among the listed phases, one from Alexandria.", "No lower state came from starting with parallel or opposed spins. The first, coarse run had moments, which died in the relaxation."]}, "run_times": {"relaxation_and_ground_state": ["The learned potential PET-MAD, first guess at the structure, which DFT may not use (8 atoms): 16 s on 4 vCPUs (Intel Xeon).", "r²SCAN single point, 12 runs: from 6 s (8 atoms, 243 k-points, light settings) to 35 s (16 atoms, 196 k-points, spin-polarised, light settings) on 4 vCPUs (AMD EPYC), summing to 2.8 min.", "r²SCAN single point, 2 runs (16 atoms, spin-polarised, light settings): 16 s (200 k-points) and 20 s (288 k-points) on 16 vCPUs (AMD EPYC).", "r²SCAN relaxation, 2 runs (8 atoms, 400 k-points, spin-polarised): 13 s (4 steps) and 17 s (5 steps) on 16 vCPUs.", "r²SCAN single point with band energies (8 atoms, 400 k-points, bands at 172 k-points): 21 s on 4 vCPUs (AMD EPYC).", "Together these used 31 vCPU-minutes."]}}